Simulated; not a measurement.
{"formula": "C3H4KN3O4", "space_group": "C2/m", "property": "refractive index and optical absorption", "method": {"name": "r²SCAN+rVV10 by independent particles, moved to HSE06's gap, without excitons, local fields, phonons or spin–orbit coupling", "program": "dft", "known_error": "In our tests on 54 crystals with direct gaps over 1.2 eV, it missed the refractive index measured below the gap by 3% on average, while Abbe numbers were about a quarter too high, and absorption near the edge was often only half the measured."}, "notes": ["Local fields, which are strong in a molecule or a molecular ion, would lower the index most along its bonds, and can halve the birefringence, though they hardly changed a carbonate's.", "Coordinates of k are in the reciprocal axes of the conventional cell.", "The remaining notes are on the crystal's structure and ground state.", "The gap in r²SCAN+rVV10 is typically 20 to 30% too narrow, by our tests."], "structure": {"cell": {"a": 10.832, "b": 16.388, "c": 6.976, "beta": 102.85}, "sites": [["K", "4i", 0.0776, 0, 0.2456], ["K", "4i", 0.4199, 0, 0.2402], ["C", "4g", 0, 0.3193, 0], ["C", "4h", 0, 0.2993, 0.5], ["C", "8j", 0.1015, 0.1697, 0.5968], ["C", "8j", 0.1009, 0.1893, 0.101], ["O", "4g", 0, 0.3943, 0], ["O", "4h", 0, 0.3739, 0.5], ["O", "4i", 0.1923, 0, 0.942], ["O", "4i", 0.3056, 0, 0.5407], ["O", "8j", 0.1962, 0.1548, 0.202], ["O", "8j", 0.1995, 0.1351, 0.6915], ["N", "4g", 0, 0.1478, 0], ["N", "4h", 0, 0.1279, 0.5], ["N", "8j", 0.1004, 0.2742, 0.0961], ["N", "8j", 0.101, 0.254, 0.5959], ["H", "8j", 0.1799, 0.2863, 0.6711], ["H", "8j", 0.1774, 0.3062, 0.1744], ["H", "8j", 0.1978, 0.0476, 0.861], ["H", "8j", 0.2268, 0.4524, 0.4031]], "relaxed_in": "r²SCAN+rVV10", "starting_structure": "a measured one from the Crystallography Open Database"}, "values": {"refractive_index_at_long_wavelengths": 1.66, "electronic_permittivity": 2.74, "refractive_index_at_589_nm": 1.68, "refractive_index_at_589_nm_by_polarisation": {"at 24° from c": 1.45, "along b": 1.75, "at 37° from a": 1.81}, "birefringence_at_long_wavelengths": 0.33, "birefringence_at_589_nm": 0.355, "abbe_number": 41, "onset_of_direct_absorption_at_1_per_μm_eV": 6.05, "onset_above_band_gap_eV": 0.08, "onset_of_direct_absorption_at_10_per_μm_eV": 6.12, "direct_absorption_at_589_nm_per_μm": 0, "efficiency_of_an_ideal_solar_cell_0.5_μm_thick_by_direct_absorption_percent": 0.0}, "ground_state": {"method": "r²SCAN+rVV10", "program": "dft", "energy_above_hull_meV_per_atom": 1, "magnetic_order": "none"}, "notes_on_the_results": {"notes": ["Every transition is moved up by 1.05 eV, which makes the least direct gap 6.05 eV, as in HSE06. The band gap in HSE06 is 5.97 eV, and without phonons nothing is absorbed between the two.", "The transition across r²SCAN+rVV10's least direct gap, at the zone-boundary point k = (0, 1, 0), is weak: its Kane energy 2|p|²/m is 0.64 eV, as a mean over polarisations. That is summed over the 2 transitions within about 0.03 eV of the lowest. The first transition at that point whose mean Kane energy is 1 eV or more lies 0.52 eV higher. But absorption is strong just above that gap, so the transition across the least direct gap doesn't describe the edge.", "Some polarisation reaches 1 per μm at 6.05 eV, and at 6.26 eV all of them do, a spread of 0.21 eV. The first polarisation lies at 49° from a and the last along b, 90° apart.", "Up to 13 eV, the mean ε₂, smoothed by 0.1 eV, has a peak of 4.4 at 7.7 eV.", "The onsets share the error of HSE06's gap. In our tests on crystals other than halides to which it gave 4 to 6 eV, HSE06 missed 14 measured band gaps by 0.4 eV on average, nearly always too narrow, and 28 edges of absorption by as much, either way."]}, "run_times": {"this_property": ["HSE06 single point with band energies (60 atoms, 12 k-points, bands at 4 k-points): 35 s on 16 vCPUs (AMD EPYC).", "r²SCAN+rVV10 single point with independent-particle optics (60 atoms, 30 k-points, 274 bands, k·p interpolation between the k-points): 44 s on 16 vCPUs (AMD EPYC).", "r²SCAN+rVV10 single point with independent-particle optics (60 atoms, 30 k-points, 1 k-point for the optics, 98 empty bands): 33 s on 16 vCPUs (AMD EPYC).", "Together these used 30 vCPU-minutes."]}}